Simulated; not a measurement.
{"formula": "CuAs2O6", "space_group": "C2/m", "property": "orbital make-up of the electronic states", "method": {"name": "r²SCAN+U (U = 3 eV on Cu), with Löwdin's projections of the states", "program": "our DFT code", "known_error": "In our tests on eleven compounds of Cr to Ni, VASP's U, which acts on other orbitals than our DFT code's, gave the d states 1 to 9 points more of the valence edge, in one made the lowest empty state another band's, and moved the d states' centre up by up to 0.4 eV and the anion's p down by up to 0.6 in the five where those were compared, while another choice of orbitals often changes a share by 10 to 60% of itself."}, "notes": ["Our DFT code projects the states on free atoms' orbitals, made orthogonal by Löwdin's method, and our own script averages over energy, so counts and shares are approximate.", "A shell's centre is the mean energy of the middle 80% of its filled states, over all its element's atoms, and its marks are the means around their 10% and 90% points. Its count includes its share of the bonds, so a formally empty shell has one too.", "What a shell has below the lowest energy that is counted, as in the 2s bands of N, O and F, is left out, so its count can be short.", "Energies are from the valence-band top, and states are counted down to −12 eV, or −17 for As 4s. A shell may have gaps between its marks, so its centre is a mean and needn't be a level. Weight in a distant band can pull a mark far out, and the centre too.", "The U lowers the filled states of the shell that it acts on and raises the empty ones, so these figures depend on its size.", "The shares of the highest filled and the lowest empty state are means over any states that are degenerate with them. Those within 0.3 eV can differ, since a flatter band nearby can outweigh that state.", "The rest of the states lies in shells that aren't named, such as most elements' outer s, or in no orbital, as between the atoms. Most metals' empty p shells aren't projected on, so their neighbours' counts and shares take in part of that weight.", "The remaining notes are on the crystal's structure and ground state.", "In our tests on ten oxides and oxychlorides of divalent Cu, the gap in r²SCAN with a U missed measured ones by 0.4 eV on average, and was from 1.0 too narrow to 0.4 too wide.", "r²SCAN+U can choose the wrong magnetic order, or give one to a crystal that really has none.", "With a U, an order of the d orbitals can distort a crystal far more than it really does."], "caution": "The crystal's structure or ground state is in some doubt; see the notes after the results.", "values": {"filled_shells": {"Cu 3d": {"electrons_per_atom": 9.1, "centre_eV": -3.29, "lower_mark_eV": -5.2, "upper_mark_eV": -1.3}, "As 4s": {"electrons_per_atom": 0.7, "centre_eV": -9.74, "lower_mark_eV": -11.4, "upper_mark_eV": -7.3}, "As 4p": {"electrons_per_atom": 1.2, "centre_eV": -5.61, "lower_mark_eV": -7.1, "upper_mark_eV": -3.2}, "O 2p": {"electrons_per_atom": 5.0, "centre_eV": -2.93, "lower_mark_eV": -7.1, "upper_mark_eV": -0.5}}, "shares_within_0.3_eV_of_the_valence_band_top_percent": {"O 2p": 86, "Cu 3d": 12, "the rest": 2}, "shares_within_0.3_eV_of_the_conduction_band_bottom_percent": {"Cu 3d": 74, "O 2p": 19, "As 4p": 1, "As 4s": 1, "the rest": 6}, "shares_of_the_highest_filled_state_percent": {"O 2p": 68, "Cu 3d": 29, "the rest": 3}, "shares_of_the_lowest_empty_state_percent": {"Cu 3d": 75, "O 2p": 14, "As 4s": 2, "As 4p": 1, "the rest": 8}}, "structure": {"cell": {"a": 4.738, "b": 8.378, "c": 4.507, "beta": 94.78}, "sites": [["Cu", "2a", 0, 0, 0], ["As", "4h", 0, 0.3319, 0.5], ["O", "4i", 0.3474, 0, 0.2738], ["O", "8j", 0.1992, 0.182, 0.724]], "relaxed_in": "r²SCAN+U (U = 3 eV on Cu)", "starting_structure": "a calculated one, made by putting other elements into a structure from the Materials Project or the Crystallography Open Database and relaxing it with the learned potential PET-OMat"}, "ground_state": {"method": "r²SCAN+U", "program": "our DFT code", "energy_above_hull_meV_per_atom": 0, "magnetic_order": "antiferromagnetic"}, "notes_on_the_results": {"notes": ["The remaining notes are on the crystal's structure and ground state.", "The crystal's relaxation began in space group P-31m with 9 atoms in the primitive cell, and didn't keep that symmetry.", "Learned potentials relaxed some other structures of this formula and put them higher, and DFT didn't calculate them, so one may still be lower.", "The electrons with a U may settle in several states, and this is the lowest that a search found in this cell."]}, "run_times": {"this_property": ["Our DFT code, r²SCAN+U single point with density of states (18 atoms, 108 k-points, 1,372-point k-mesh for the density of states, spin-polarised): 45 s on 16 vCPUs (AMD EPYC)."]}}